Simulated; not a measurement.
{"series": "CH2C(O)CHC(O)O*, on the clean faces of conductors", "what_changes": "the face", "about": "These values are gathered from the members' own records, and the series may have further members that aren't given here. A pair of members is compared in the methods that have both. The methods disagree on it if two put it in opposite orders, each by more than any stated margin, and it's otherwise too close to tell if one is within that margin. Signs are counted likewise. A percentage is null where the mean size is within the margin. Agreement between methods doesn't show that they're right.", "quantities": [{"quantity": "the energy of 4 CH4(g) + 3 H2O(g) → CH2C(O)CHC(O)O* + 9.5 H2(g), in eV", "methods_and_checks": ["Plane-wave PAW DFT. rev-vdW-DF2 made the structures and vibrations, from starts that learned potentials proposed, and r²SCAN+rVV10, optB88-vdW and RPBE are single points on those structures. optB88-vdW is close kin to rev-vdW-DF2, so their agreement shows little, and RPBE has no dispersion, so it binds large fragments too weakly. A star marks what is adsorbed. Each fragment is alone in its cell on a clean face, where a film that grows is crowded and rough. Energies are electronic, with no zero-point energy unless they say so. Against 9 binding energies of H, O and small molecules on Ru, Rh and Ir, derived from measurements, the mean absolute error was 0.33 eV (29% of the mean size) in rev-vdW-DF2, 0.49 (43%) in r²SCAN+rVV10, 0.33 (29%) in optB88-vdW and 0.29 (25%) in RPBE. In rev-vdW-DF2, all of them were too strong. RPBE's error is mostly that of NH₃ and two alkanes, which it binds too weakly or not at all. In rev-vdW-DF2, 7 differences between them of over 0.2 eV (0.61 on average) were 25% off, and 100% had the right sign. So rev-vdW-DF2 missed our pass mark (0.2 eV and 25%, with differences under 50% off and 85% right in sign). Trends between faces are barely tested. No measured case had a halogen, a precursor or a large ligand, or was on Mo or a compound."], "members": [{"member": "Cu(111)", "rev-vdW-DF2": 6.0, "r²SCAN+rVV10": 6.06, "optB88-vdW": 5.8, "RPBE": 8.41}, {"member": "Pt(111)", "rev-vdW-DF2": 5.65, "r²SCAN+rVV10": 5.99, "optB88-vdW": 5.51, "RPBE": 7.85}, {"member": "Rh(100)", "rev-vdW-DF2": 3.86, "r²SCAN+rVV10": 4.03, "optB88-vdW": 3.72, "RPBE": 6.44}], "agreement": {"margin": 0.05, "all methods but RPBE": {"on_each_member's_sign": {"agree": 3, "disagree": 0}, "on_each_pair's_order": {"agree": 3, "disagree": 0}}, "all methods": {"on_each_member's_sign": {"agree": 3, "disagree": 0}, "on_each_pair's_order": {"agree": 3, "disagree": 0}}, "r²SCAN+rVV10 against rev-vdW-DF2": {"on_each_member's_sign": {"agree": 3, "disagree": 0}, "on_each_pair's_order": {"agree": 3, "disagree": 0}, "mean_difference": 0.19, "mean_absolute_difference_as_percent_of_the_mean_size": 3.7, "mean_absolute_difference_in_changes_between_members_as_percent_of_their_mean_size": 13.1}, "optB88-vdW against rev-vdW-DF2": {"on_each_member's_sign": {"agree": 3, "disagree": 0}, "on_each_pair's_order": {"agree": 3, "disagree": 0}, "mean_difference": -0.16, "mean_absolute_difference_as_percent_of_the_mean_size": 3.1, "mean_absolute_difference_in_changes_between_members_as_percent_of_their_mean_size": 2.8}, "RPBE against rev-vdW-DF2": {"on_each_member's_sign": {"agree": 3, "disagree": 0}, "on_each_pair's_order": {"agree": 3, "disagree": 0}, "mean_difference": 2.4, "mean_absolute_difference_as_percent_of_the_mean_size": 46.4, "mean_absolute_difference_in_changes_between_members_as_percent_of_their_mean_size": 17.8}}}]}